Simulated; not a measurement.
{"formula": "V4SnC2As", "space_group": "P-6m2", "property": "orbital make-up of the electronic states", "method": {"name": "r²SCAN, with Löwdin's projections of the states", "program": "our DFT code", "known_error": "In our tests on 61 crystals, our DFT code and VASP agreed within 0.05 eV on a centre and 1 point on a share nine times in ten, but another choice of orbitals often changes a share by 10 to 60% of itself, and typically moves a centre by 0.1 eV, or by 0.3 for an early metal's d and 0.7 for a metal's p."}, "notes": ["Our DFT code projects the states on free atoms' orbitals, made orthogonal by Löwdin's method, and our own script averages over energy, so counts and shares are approximate.", "A shell's centre is the mean energy of the middle 80% of its filled states, over all its element's atoms, and its marks are the means around their 10% and 90% points. Its count includes its share of the bonds, so a formally empty shell has one too.", "Energies are from the Fermi level, and states are counted down to −17 eV. A shell may have gaps between its marks, so its centre is a mean and needn't be a level. Weight in a distant band can pull a mark far out, and the centre too.", "Densities of states are of both spins, and are converged to about 5%, except beside narrow peaks and in dips. Those at the Fermi level are averaged over about 0.1 eV, so beside a steep edge they take in its tail.", "The rest of the states lies in shells that aren't named, such as most elements' outer s, or in no orbital, as between the atoms. Most metals' empty p shells aren't projected on, so their neighbours' counts and shares take in part of that weight.", "These states are calculated without spin–orbit coupling, which would split Sn 5p.", "The remaining notes are on the crystal's structure and ground state.", "r²SCAN puts grey tin, the reference for Sn, about 0.1 eV per atom too far below white tin, the metal (against the real difference in Mehl et al., arXiv:2010.07168). So a metal's formation energy can be about 0.1 eV too high for each Sn atom, as our fit to measured intermetallics also finds, with a wide scatter. That changes its energy above the hull only where elemental Sn is a competing phase.", "r²SCAN can give a metal moments that are too large, or that the real one lacks, and can choose the wrong order."], "caution": "The crystal's structure or ground state is in some doubt; see the notes after the results.", "structure": {"cell": {"a": 3.099, "c": 12.162}, "sites": [["V", "2g", 0, 0, 0.3541], ["V", "2h", "1/3", "2/3", 0.1858], ["Sn", "1a", 0, 0, 0], ["C", "2i", "2/3", "1/3", 0.2667], ["As", "1d", "1/3", "2/3", 0.5]], "relaxed_in": "r²SCAN", "starting_structure": "a calculated one from the Open Quantum Materials Database"}, "values": {"filled_shells": {"V 3d": {"electrons_per_atom": 3.9, "centre_eV": -2.72, "lower_mark_eV": -6.7, "upper_mark_eV": -0.4}, "Sn 5s": {"electrons_per_atom": 1.4, "centre_eV": -7.92, "lower_mark_eV": -11.1, "upper_mark_eV": -3.3}, "Sn 5p": {"electrons_per_atom": 2.8, "centre_eV": -3.99, "lower_mark_eV": null, "upper_mark_eV": -1.5}, "C 2p": {"electrons_per_atom": 3.3, "centre_eV": -4.53, "lower_mark_eV": -6.1, "upper_mark_eV": -3.2}, "As 4s": {"electrons_per_atom": 1.6, "centre_eV": -12.04, "lower_mark_eV": -13.9, "upper_mark_eV": -8.3}, "As 4p": {"electrons_per_atom": 3.6, "centre_eV": -4.3, "lower_mark_eV": -7.3, "upper_mark_eV": -1.5}}, "states_at_the_fermi_level_per_eV_per_atom": 0.52, "mean_states_per_eV_per_atom_in_ranges_from_the_fermi_level": {"−1.5 to 0 eV": 0.52, "−0.3 to 0 eV": 0.55, "0 to 0.3 eV": 0.63, "0 to 1.5 eV": 0.93}, "shares_at_the_fermi_level_percent": {"V 3d": 85, "Sn 5p": 4, "C 2p": 3, "As 4p": 2, "Sn 5s": 1, "the rest": 3}, "states_at_the_fermi_level_per_eV_per_atom_of_its_element": {"V 3d": 0.89, "Sn 5s": 0.046, "Sn 5p": 0.17, "C 2p": 0.07, "As 4s": 0.014, "As 4p": 0.1}}, "ground_state": {"method": "r²SCAN", "program": "our DFT code", "energy_above_hull_meV_per_atom": 52, "magnetic_order": "ferromagnetic", "kind_of_order_is_decided_in_this_method": false}, "notes_on_the_results": {"notes": ["Part of Sn 5p lies far down, among the s bands, which pull its lower mark down to −8.9 eV, so that isn't given as a value.", "Within 1.5 eV of the Fermi level the density of states, per eV and atom and averaged over about 0.1 eV, is highest (1.34) at +1.15 eV. Within 1.5 eV of the Fermi level it is lowest (0.36) at −0.90 eV.", "The remaining notes are on the crystal's structure and ground state.", "The magnetic order is undecided, since the lowest states are too close to rank with confidence."]}, "run_times": {"this_property": ["Our DFT code, r²SCAN single point with density of states (8 atoms, 507 k-points, 3,456-point k-mesh for the density of states, spin-polarised): 39 s on 16 vCPUs (AMD EPYC)."]}}